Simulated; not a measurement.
{"formula": "Mg11Co2", "space_group": "I-43m", "property": "electric field gradients and quadrupole couplings", "method": {"name": "r²SCAN", "program": "dft", "known_error": "In our tests on 74 crystals, none a known magnet or with a U, 83 quadrupole couplings lay typically 10% from the measured ones, but small ones can be far off, and in four salts with nearly degenerate d orbitals Fe's Mössbauer splittings were mostly 1.6 to 3 times too large."}, "notes": ["The gradients are for atoms at rest. Vzz is the tensor's principal value of largest size. A coupling is the size of eQVzz/h, for the isotope's tabulated quadrupole moment Q (Stone, IAEA, INDC(NDS)-0833, 2021). A site's number counts its element's sites in the structure's order.", "The remaining notes are on the crystal's structure and ground state.", "r²SCAN puts the magnetic metals Cr, Fe and Co too low in energy beside many of their compounds, so one that has been made can seem unstable, most of all where that element is among its competing phases.", "r²SCAN can give a metal moments that are too large, or that the real one lacks, and can choose the wrong order."], "caution": "Some of these results are doubtful; see the notes after them.", "values": {"sites": {"Mg1": {"Vzz_1e21_V_per_m2": 1.03, "asymmetry": 0.46, "isotope": "25Mg", "quadrupole_coupling_size_MHz": 4.96, "highest_NQR_line_MHz": 1.43}, "Mg2": {"Vzz_1e21_V_per_m2": 1.15, "asymmetry": 0.32, "isotope": "25Mg", "quadrupole_coupling_size_MHz": 5.52, "highest_NQR_line_MHz": 1.63}, "Mg3": {"Vzz_1e21_V_per_m2": -1.45, "asymmetry": 0.29, "isotope": "25Mg", "quadrupole_coupling_size_MHz": 6.97, "highest_NQR_line_MHz": 2.06}, "Co": {"Vzz_1e21_V_per_m2": 3.7, "asymmetry": 0.77, "Vzz_axis": "along ⟨110⟩", "isotope": "59Co", "quadrupole_coupling_size_MHz": 37.6, "highest_NQR_line_MHz": 7.53}}}, "structure": {"cell": {"a": 10.076}, "sites": [["Mg", "8c", 0.1011, 0.1011, 0.1011], ["Mg", "12e", 0.3508, 0, 0], ["Mg", "24g", 0.1965, 0.1965, 0.5564], ["Co", "8c", 0.3357, 0.3357, 0.3357]], "relaxed_in": "r²SCAN", "starting_structure": "a guess, made by putting other elements into another crystal's structure, and relaxing or resizing it with learned potentials"}, "ground_state": {"method": "r²SCAN", "program": "dft", "energy_above_hull_meV_per_atom": 90, "magnetic_order": "antiferromagnetic"}, "notes_on_the_results": {"notes": ["At Co, a coarser mesh of k-points changes the gradient by 15%.", "By Löwdin's projections, Co's d orbitals hold 8.02 electrons, and dxy + dx²−y² − (dxz + dyz)/2 − dz² is +0.15, with z along the axis of Vzz. These counts move charge from anions to cations, so they compare only between sites with like neighbours, and to about 0.03 electron. A positive imbalance makes Vzz more positive, but uneven p orbitals, which aren't counted, often outweigh it.", "At Mg1, Mg2 and Mg3, a coarser mesh of k-points may change the gradient by up to a quarter, or by 0.04 × 10²¹ V/m² where it is small.", "The gradients are those of the magnetic state, whose order, uneven filling of the orbitals or slight distortion can give a site a gradient or an asymmetry that the structure's symmetry forbids. Where it makes a site's atoms differ, the largest is given. Vzz runs from +1.06 to +1.15 at Mg2. An NQR line leaves out the hyperfine field of that order, which would split it.", "The remaining notes are on the crystal's structure and ground state.", "In its magnetic order, a distortion strains the crystal by up to 0.2% and shifts atoms by up to 0.03 Å, which is averaged out in the structure that is given."]}, "run_times": {"this_property": ["r²SCAN single point with electric field gradients, with its SCF unconverged, 2 runs (26 atoms, 192 k-points, spin-polarised): 14 to 27 min each on 16 vCPUs (Intel Xeon).", "r²SCAN single point with electric field gradients (26 atoms, 192 k-points, spin-polarised): 11 min on 32 vCPUs (Intel Xeon).", "r²SCAN single point with electric field gradients (26 atoms, 96 k-points, spin-polarised): 84 s on 16 vCPUs (AMD EPYC).", "r²SCAN single point, with its SCF unconverged (26 atoms, 192 k-points, spin-polarised): 15 min on 16 vCPUs (Intel Xeon).", "r²SCAN single point (26 atoms, 192 k-points, spin-polarised): 11 min on 32 vCPUs (Intel Xeon).", "Together these used 27 vCPU-hours."]}}